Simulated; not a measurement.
{"formula": "YbP", "space_group": "Fm-3m", "property": "the elastic constants, and the bulk, shear and Young's moduli", "method": {"name": "small strains, starting from the crystal as relaxed in LDA", "program": "our DFT code", "run_in": "LDA", "as_run": ["Our DFT code strained the relaxed crystal, in LDA."], "in_general": "The cell is strained slightly along each independent direction, its atoms are relaxed, and the elastic constants are read from the stresses, in the ground state's own method and magnetic order. The moduli are Hill's means for a dense polycrystal at 0 K. They say how a perfect crystal gives at first, and nothing of when it yields or breaks. Our DFT code, VASP or ABINIT gives the forces and stresses, and our own scripts fit the constants to them. Outside our DFT code they also relax the atoms, and they correct VASP's stress for its cutoff."}, "notes": ["Our DFT code strained the relaxed crystal, in LDA."], "caution": "Some of these results are doubtful; see the notes after them.", "structure": {"cell": {"a": 5.45}, "sites": [["Yb", "4a", 0, 0, 0], ["P", "4b", 0.5, 0.5, 0.5]], "relaxed_in": "LDA", "starting_structure": "a calculated one from the Materials Project"}, "values": {"bulk_modulus_in_GPa": 78, "shear_modulus_in_GPa": 47, "Young's_modulus_in_GPa": 118}, "notes_on_the_results": {"notes": ["Elastic constants in GPa (atoms relaxed under strains of about 2%): C₁₁ = 209, C₁₂ = 13.2, C₄₄ = 27.6.", "A polycrystal, by Hill's mean: bulk modulus 78.5 GPa, shear modulus 47.2 GPa, Young's modulus 118 GPa, Poisson's ratio 0.25. The crystal is so anisotropic that the mean is only a rough guide, since Reuss's and Voigt's bounds put the shear modulus between 38.7 and 55.7 GPa."]}, "run_times": {"this_calculation": ["Our DFT code, LDA relaxation in a fixed cell for the elastic constants, 2 runs (2 atoms, 21×21×21 k-mesh, 1 step): 4 to 5 s each on 16 vCPUs (AMD EPYC)."]}}